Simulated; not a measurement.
{"formula": "Zr2Fe3Ni", "space_group": "R-3m", "property": "magnetic ground state among collinear orders", "method": {"name": "r²SCAN", "program": "dft", "known_error": "On metals of V to Ni other than oxides and halides in our tests, it told rightly whether a magnet has a net moment or is an antiferromagnet in 82 of 96, made strong magnets' net moments 14% too large on average, and gave moments to 13 of 22 that have no magnetic order. Its competing phases and elements may have used any of our builds. Put on one zero, their energies agreed within 0.13 meV per atom in nine of ten, but about one magnetic run in fifty ended in another state."}, "notes": ["The moments are spins alone, and a site's is that within a sphere whose radius is about 0.4 of its atom's shortest bond.", "r²SCAN puts the magnetic metals Cr, Fe and Co too low in energy beside many of their compounds, so one that has been made can seem unstable, most of all where that element is among its competing phases.", "Plain r²SCAN's moments in the antiferromagnetic metals that we tested were about right where the measured ones are large, but 1 to 2 μB too high where those are about 2 μB or less. Plain r²SCAN also gives moments, small or large, to many metals that have no magnetic order."], "caution": "Some of these results are doubtful; see the notes after them.", "structure": {"cell": {"a": 4.932, "c": 12.396}, "sites": [["Zr", "6c", 0, 0, 0.3756], ["Fe", "9d", 0.5, 0, 0.5], ["Ni", "3a", 0, 0, 0]], "relaxed_in": "r²SCAN", "starting_structure": "a calculated one from the Alexandria database"}, "values": {"magnetic_order": "antiferromagnetic", "kind_of_order_is_decided_in_this_method": true, "net_moment_μB_per_formula_unit": 0.0, "site_moments_μB": {"Zr": [0.21, -0.21], "Fe": [2.47, -2.47]}, "list_of_orders": [{"order": "the ground state's order (spins opposed in none of the Fe–Fe pairs at 2.48 Å, none at 4.29 Å and all at 4.38 Å)", "energy_meV_per_magnetic_atom": -54}, {"order": "parallel spins on Fe with Zr opposed", "energy_meV_per_magnetic_atom": 0}, {"order": "spins opposed in 1/3 of the Fe–Fe pairs at 2.48 Å, 2/3 at 4.29 Å and 1/3 at 4.38 Å", "energy_meV_per_magnetic_atom": 97}, {"order": "spins opposed in 2/3 of the Fe–Fe pairs at 2.48 Å, 2/3 at 4.29 Å and 1/3 at 4.38 Å", "energy_meV_per_magnetic_atom": 208}]}, "ground_state": {"method": "r²SCAN", "program": "dft", "energy_above_hull_meV_per_atom": 50}, "notes_on_the_results": {"notes": ["By their coarse meshes of k-points, the list's energies can be several meV off.", "Spins are parallel out to 4.27 Å, and opposed in all of the Fe–Fe pairs at 4.37 Å and in none at 4.93 Å. The spins form alternating (001) layers, 4.1 Å apart.", "This is the lowest state found from nine collinear starts. The list's distances and energies, per Fe, are from rougher runs with fewer k-points, on the structure relaxed from parallel spins. With the two compared states relaxed and with the full k-points, this state lies 57 meV per Fe below the state whose large Fe spins are parallel. The list leaves out further states, from +226 up."]}}